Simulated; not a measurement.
{"material": "Si₀.₄₃₇₅Ge₀.₅₆₂₅/Si₀.₉₆₈₇₅Sn₀.₀₃₁₂₅ on Si₀.₅Ge₀.₅(001)", "family": "junctions of silicon, germanium and tin", "design": {"substrate": "Si0.5Ge0.5", "face": "001", "first": "Si0.4375Ge0.5625", "second": "Si0.96875Sn0.03125"}, "junction": "Si₀.₄₃₇₅Ge₀.₅₆₂₅/Si₀.₉₆₈₇₅Sn₀.₀₃₁₂₅ on Si₀.₅Ge₀.₅(001)", "substrate": "Si0.5Ge0.5", "face": "001", "method": "VASP. Each layer is strained to the substrate's lattice and relaxed in r²SCAN+rVV10. Its band edges are HSE06's, plus the shift that spin–orbit coupling gives the valence edge in r²SCAN. A superlattice of the two, relaxed in r²SCAN, lines them up. An alloy's conduction edge is the centre of its lowest unfolded valley. Its valence edge comes from the centre of its cell's three top levels, split again by the standard three-band formula, with its parents' calculated splitting under this strain and the cell's own strength of spin–orbit coupling.", "check_against_measurements": {"summary": "Against 19 measured junctions on (001), the barrier for holes missed by 0.10 eV on average, which passed narrowly. Most were measured by only one laboratory each, 17 have pure silicon as one side, and only three differ in tin, by up to 10%. The four barriers for electrons all join silicon to alloys with at most 35% germanium, so those in germanium-rich or tin alloys are unchecked, as are junctions of germanium with its tin alloys, the (110) face and the gaps.", "properties": {"barrier for holes": {"bar": "met", "least_change_taken_as_resolved": "0.2 eV"}, "barrier for electrons": {"bar": "missed, with only four measured junctions against the six needed, though those were 0.05 eV off on average", "least_change_taken_as_resolved": "0.2 eV"}}}, "limits": "The atoms are at rest and the interfaces abrupt. Each layer is taken as coherent and uniform, whether or not it could be grown so. This method's gaps are mostly too small, by up to about 0.3 eV in cubic III–V compounds, 0.5 in cubic II–VI ones and 0.9 in ZnO, so it can close a narrow gap that is really open. Against the centre of the top levels in cells of 256 atoms, in r²SCAN without spin–orbit coupling, an alloy's valence edge was mostly within 0.04 eV, but up to 0.12 too low in alloys of very unlike anions, whose highest, partly localised level lay up to 0.18 above it. The small cell also mixes the valleys, so the conduction edge can lie 0.3 eV above the cell's lowest level, and is then uncertain by about 0.1.", "definition": "A barrier is the step in energy that a carrier meets in passing from the first layer into the second, as the mean of the superlattice's two interfaces. For electrons it is the second layer's conduction edge less the first's, and for holes the first layer's valence edge less the second's.", "barriers_eV": {"HSE06": {"electrons": -0.432, "holes": 0.233}, "HSE06 with spin–orbit coupling": {"electrons": -0.432, "holes": 0.29}}, "alignment_as_calculated": "of type II, with electrons in the second layer and holes in the first, whose edges lie 0.53 eV apart", "first_layer": {"material": "Si0.4375Ge0.5625", "cell": "one special quasirandom structure of 32 atoms", "unstrained_a_by_Vegards_law_A": 5.555, "mean_strain_in_plane_percent": -0.25, "strain_along_growth_axis_percent": -0.1, "mean_tensile_stress_in_plane_GPa": -0.2, "mean_bond_lengths_A": {"Ge–Ge": 2.436, "Si–Ge": 2.395, "Si–Si": 2.357}, "band_gap_eV": {"HSE06": 1.03, "HSE06 with spin–orbit coupling": 0.966}, "HSE06_valleys_above_conduction_edge_eV": {"Δ": [0.01, 0.01, 0.0], "X": [0.13, 0.14, 0.13], "L": [0.36, 0.38, 0.38, 0.35], "Γ": [1.31]}, "splitting_of_top_two_valence_bands_from_its_parents_under_this_strain_eV": 0.023, "small_cells_own_highest_level_above_the_valence_edge_eV": 0.002, "structure_before_relaxing": {"cell_A": [[7.836, 0.0, 0.0], [0.0, 7.836, 0.0], [0.0, 0.0, 11.136]], "symbols": ["Si", "Ge", "Ge", "Si", "Si", "Si", "Ge", "Si", "Ge", "Ge", "Si", "Si", "Ge", "Ge", "Si", "Ge", "Ge", "Si", "Ge", "Si", "Ge", "Si", "Ge", "Ge", "Ge", "Ge", "Si", "Ge", "Ge", "Si", "Si", "Ge"], "positions_A": [[0.0, 0.0, 0.696], [1.959, 0.0, 2.088], [1.959, 1.959, 3.48], [0.0, 1.959, 4.872], [0.0, 0.0, 6.264], [1.959, 0.0, 7.656], [1.959, 1.959, 9.048], [0.0, 1.959, 10.44], [0.0, 3.918, 0.696], [1.959, 3.918, 2.088], [1.959, 5.877, 3.48], [0.0, 5.877, 4.872], [0.0, 3.918, 6.264], [1.959, 3.918, 7.656], [1.959, 5.877, 9.048], [0.0, 5.877, 10.44], [3.918, 0.0, 0.696], [5.877, 0.0, 2.088], [5.877, 1.959, 3.48], [3.918, 1.959, 4.872], [3.918, 0.0, 6.264], [5.877, 0.0, 7.656], [5.877, 1.959, 9.048], [3.918, 1.959, 10.44], [3.918, 3.918, 0.696], [5.877, 3.918, 2.088], [5.877, 5.877, 3.48], [3.918, 5.877, 4.872], [3.918, 3.918, 6.264], [5.877, 3.918, 7.656], [5.877, 5.877, 9.048], [3.918, 5.877, 10.44]]}, "structure_after_relaxing": {"cell_A": [[7.836, 0.0, 0.0], [0.0, 7.836, 0.0], [0.0, 0.0, 11.099]], "symbols": ["Si", "Ge", "Ge", "Si", "Si", "Si", "Ge", "Si", "Ge", "Ge", "Si", "Si", "Ge", "Ge", "Si", "Ge", "Ge", "Si", "Ge", "Si", "Ge", "Si", "Ge", "Ge", "Ge", "Ge", "Si", "Ge", "Ge", "Si", "Si", "Ge"], "positions_A": [[-0.029, 0.014, 0.694], [1.925, -0.022, 2.086], [1.952, 1.95, 3.526], [-0.008, 1.928, 4.9], [-0.001, -0.014, 6.243], [1.927, -0.022, 7.614], [1.921, 1.92, 9.02], [-0.009, 1.927, 10.427], [-0.0, 3.903, 0.666], [1.946, 3.941, 2.116], [1.923, 5.887, 3.494], [-0.006, 5.91, 4.846], [-0.03, 3.933, 6.215], [1.946, 3.94, 7.64], [1.95, 5.913, 8.99], [-0.008, 5.911, 10.372], [3.948, -0.016, 0.722], [5.91, -0.022, 2.086], [5.885, 1.92, 3.497], [3.926, 1.946, 4.875], [3.918, 0.014, 6.272], [5.908, -0.022, 7.613], [5.916, 1.951, 8.99], [3.926, 1.947, 10.401], [3.918, 3.936, 0.694], [5.89, 3.94, 2.114], [5.915, 5.914, 3.468], [3.926, 5.89, 4.818], [3.949, 3.903, 6.243], [5.89, 3.94, 7.638], [5.886, 5.885, 8.964], [3.925, 5.891, 10.341]]}}, "second_layer": {"material": "Si0.96875Sn0.03125", "cell": "one special quasirandom structure of 32 atoms", "unstrained_a_by_Vegards_law_A": 5.466, "mean_strain_in_plane_percent": 1.37, "strain_along_growth_axis_percent": -1.08, "mean_tensile_stress_in_plane_GPa": 2.4, "mean_bond_lengths_A": {"Si–Si": 2.371, "Si–Sn": 2.53}, "band_gap_eV": {"HSE06": 0.831, "HSE06 with spin–orbit coupling": 0.824}, "HSE06_valleys_above_conduction_edge_eV": {"Δ": [0.24, 0.24, 0.0], "X": [0.35, 0.35, 0.15], "L": [1.05, 1.05, 1.05, 1.05], "Γ": [2.16]}, "splitting_of_top_two_valence_bands_from_its_parents_under_this_strain_eV": 0.152, "small_cells_own_highest_level_above_the_valence_edge_eV": -0.023, "structure_before_relaxing": {"cell_A": [[7.836, 0.0, 0.0], [0.0, 7.836, 0.0], [0.0, 0.0, 10.793]], "symbols": ["Si", "Si", "Si", "Si", "Si", "Si", "Si", "Si", "Si", "Si", "Si", "Si", "Si", "Si", "Si", "Si", "Si", "Si", "Si", "Si", "Si", "Si", "Si", "Si", "Si", "Si", "Si", "Si", "Si", "Sn", "Si", "Si"], "positions_A": [[0.0, 0.0, 0.675], [1.959, 0.0, 2.024], [1.959, 1.959, 3.373], [0.0, 1.959, 4.722], [0.0, 0.0, 6.071], [1.959, 0.0, 7.42], [1.959, 1.959, 8.769], [0.0, 1.959, 10.118], [0.0, 3.918, 0.675], [1.959, 3.918, 2.024], [1.959, 5.877, 3.373], [0.0, 5.877, 4.722], [0.0, 3.918, 6.071], [1.959, 3.918, 7.42], [1.959, 5.877, 8.769], [0.0, 5.877, 10.118], [3.918, 0.0, 0.675], [5.877, 0.0, 2.024], [5.877, 1.959, 3.373], [3.918, 1.959, 4.722], [3.918, 0.0, 6.071], [5.877, 0.0, 7.42], [5.877, 1.959, 8.769], [3.918, 1.959, 10.118], [3.918, 3.918, 0.675], [5.877, 3.918, 2.024], [5.877, 5.877, 3.373], [3.918, 5.877, 4.722], [3.918, 3.918, 6.071], [5.877, 3.918, 7.42], [5.877, 5.877, 8.769], [3.918, 5.877, 10.118]]}, "structure_after_relaxing": {"cell_A": [[7.836, 0.0, 0.0], [0.0, 7.836, 0.0], [0.0, 0.0, 10.814]], "symbols": ["Si", "Si", "Si", "Si", "Si", "Si", "Si", "Si", "Si", "Si", "Si", "Si", "Si", "Si", "Si", "Si", "Si", "Si", "Si", "Si", "Si", "Si", "Si", "Si", "Si", "Si", "Si", "Si", "Si", "Sn", "Si", "Si"], "positions_A": [[0.019, 0.0, 0.704], [1.959, 0.0, 2.028], [1.959, 1.94, 3.351], [0.02, 1.941, 4.703], [0.003, -0.0, 6.085], [1.959, -0.0, 7.434], [1.959, 1.956, 8.784], [0.018, 1.939, 10.166], [-0.001, 3.918, 0.676], [1.959, 3.918, 2.024], [1.959, 5.896, 3.351], [0.02, 5.895, 4.703], [0.115, 3.918, 5.985], [1.959, 3.918, 7.429], [1.959, 5.88, 8.784], [0.018, 5.897, 10.166], [3.899, 0.0, 0.704], [5.877, -0.0, 2.031], [5.877, 1.96, 3.379], [3.898, 1.941, 4.703], [3.915, -0.0, 6.085], [5.877, 0.0, 7.44], [5.877, 1.844, 8.883], [3.9, 1.939, 10.166], [3.919, 3.918, 0.676], [5.877, 3.918, 2.028], [5.877, 5.876, 3.379], [3.898, 5.895, 4.703], [3.803, 3.918, 5.985], [5.877, 3.918, 7.434], [5.877, 5.993, 8.883], [3.9, 5.897, 10.166]]}}, "superlattice_before_relaxing": {"cell_A": [[7.836, 0.0, 0.0], [0.0, 7.836, 0.0], [0.0, 0.0, 32.869]], "symbols": ["Si", "Ge", "Ge", "Si", "Si", "Si", "Ge", "Si", "Ge", "Ge", "Si", "Si", "Ge", "Ge", "Si", "Ge", "Ge", "Si", "Ge", "Si", "Ge", "Si", "Ge", "Ge", "Ge", "Ge", "Si", "Ge", "Ge", "Si", "Si", "Ge", "Si", "Ge", "Ge", "Si", "Ge", "Ge", "Si", "Si", "Ge", "Si", "Ge", "Si", "Ge", "Ge", "Si", "Ge", "Si", "Si", "Si", "Si", "Si", "Si", "Si", "Si", "Si", "Si", "Si", "Si", "Si", "Si", "Si", "Si", "Si", "Si", "Si", "Si", "Si", "Si", "Si", "Si", "Si", "Si", "Si", "Si", "Si", "Sn", "Si", "Si", "Si", "Si", "Si", "Si", "Si", "Si", "Si", "Si", "Si", "Si", "Si", "Si", "Si", "Si", "Si", "Si"], "positions_A": [[7.807, 0.014, 0.694], [1.925, 7.814, 2.086], [1.952, 1.95, 3.526], [7.828, 1.928, 4.9], [7.835, 7.822, 6.243], [1.927, 7.814, 7.614], [1.921, 1.92, 9.02], [7.827, 1.927, 10.427], [7.836, 3.903, 0.666], [1.946, 3.941, 2.116], [1.923, 5.887, 3.494], [7.83, 5.91, 4.846], [7.806, 3.933, 6.215], [1.946, 3.94, 7.64], [1.95, 5.913, 8.99], [7.828, 5.911, 10.372], [3.948, 7.82, 0.722], [5.91, 7.814, 2.086], [5.885, 1.92, 3.497], [3.926, 1.946, 4.875], [3.918, 0.014, 6.272], [5.908, 7.814, 7.613], [5.916, 1.951, 8.99], [3.926, 1.947, 10.401], [3.918, 3.936, 0.694], [5.89, 3.94, 2.114], [5.915, 5.914, 3.468], [3.926, 5.89, 4.818], [3.949, 3.903, 6.243], [5.89, 3.94, 7.638], [5.886, 5.885, 8.964], [3.925, 5.891, 10.341], [7.807, 0.014, 11.792], [1.925, 7.814, 13.185], [1.952, 1.95, 14.625], [7.828, 1.928, 15.999], [7.836, 3.903, 11.765], [1.946, 3.941, 13.214], [1.923, 5.887, 14.593], [7.83, 5.91, 15.945], [3.948, 7.82, 11.82], [5.91, 7.814, 13.185], [5.885, 1.92, 14.596], [3.926, 1.946, 15.974], [3.918, 3.936, 11.793], [5.89, 3.94, 13.213], [5.915, 5.914, 14.567], [3.926, 5.89, 15.916], [0.019, 0.0, 17.352], [1.959, 0.0, 18.676], [1.959, 1.94, 19.999], [0.02, 1.941, 21.351], [0.003, 0.0, 22.733], [1.959, 0.0, 24.083], [1.959, 1.956, 25.432], [0.018, 1.939, 26.814], [7.835, 3.918, 17.324], [1.959, 3.918, 18.672], [1.959, 5.896, 19.999], [0.02, 5.895, 21.351], [0.115, 3.918, 22.634], [1.959, 3.918, 24.077], [1.959, 5.88, 25.432], [0.018, 5.897, 26.814], [3.899, 0.0, 17.352], [5.877, 0.0, 18.679], [5.877, 1.96, 20.027], [3.898, 1.941, 21.351], [3.915, 0.0, 22.733], [5.877, 0.0, 24.088], [5.877, 1.844, 25.532], [3.9, 1.939, 26.814], [3.919, 3.918, 17.324], [5.877, 3.918, 18.676], [5.877, 5.876, 20.027], [3.898, 5.895, 21.351], [3.803, 3.918, 22.634], [5.877, 3.918, 24.083], [5.877, 5.993, 25.532], [3.9, 5.897, 26.814], [0.019, 0.0, 28.166], [1.959, 0.0, 29.489], [1.959, 1.94, 30.813], [0.02, 1.941, 32.165], [7.835, 3.918, 28.138], [1.959, 3.918, 29.486], [1.959, 5.896, 30.813], [0.02, 5.895, 32.165], [3.899, 0.0, 28.166], [5.877, 0.0, 29.493], [5.877, 1.96, 30.841], [3.898, 1.941, 32.165], [3.919, 3.918, 28.138], [5.877, 3.918, 29.489], [5.877, 5.876, 30.841], [3.898, 5.895, 32.165]]}, "superlattice_after_relaxing": {"cell_A": [[7.836, 0.0, 0.0], [0.0, 7.836, 0.0], [0.0, 0.0, 32.869]], "symbols": ["Si", "Ge", "Ge", "Si", "Si", "Si", "Ge", "Si", "Ge", "Ge", "Si", "Si", "Ge", "Ge", "Si", "Ge", "Ge", "Si", "Ge", "Si", "Ge", "Si", "Ge", "Ge", "Ge", "Ge", "Si", "Ge", "Ge", "Si", "Si", "Ge", "Si", "Ge", "Ge", "Si", "Ge", "Ge", "Si", "Si", "Ge", "Si", "Ge", "Si", "Ge", "Ge", "Si", "Ge", "Si", "Si", "Si", "Si", "Si", "Si", "Si", "Si", "Si", "Si", "Si", "Si", "Si", "Si", "Si", "Si", "Si", "Si", "Si", "Si", "Si", "Si", "Si", "Si", "Si", "Si", "Si", "Si", "Si", "Sn", "Si", "Si", "Si", "Si", "Si", "Si", "Si", "Si", "Si", "Si", "Si", "Si", "Si", "Si", "Si", "Si", "Si", "Si"], "positions_A": [[7.811, -0.003, 0.666], [1.929, 7.816, 2.066], [1.952, 1.948, 3.514], [7.829, 1.925, 4.892], [7.836, 7.821, 6.237], [1.925, 7.814, 7.611], [1.919, 1.917, 9.023], [7.827, 1.924, 10.436], [7.83, 3.918, 0.656], [1.948, 3.939, 2.102], [1.927, 5.889, 3.479], [7.829, 5.914, 4.83], [7.805, 3.934, 6.205], [1.946, 3.94, 7.639], [1.949, 5.916, 8.991], [7.828, 5.913, 10.377], [3.945, 7.829, 0.673], [5.906, 7.816, 2.058], [5.887, 1.915, 3.486], [3.927, 1.945, 4.866], [3.918, 0.016, 6.268], [5.91, 7.814, 7.61], [5.917, 1.95, 8.993], [3.926, 1.944, 10.408], [3.924, 3.925, 0.675], [5.888, 3.938, 2.11], [5.911, 5.919, 3.452], [3.926, 5.893, 4.811], [3.95, 3.903, 6.238], [5.892, 3.94, 7.636], [5.887, 5.886, 8.964], [3.925, 5.896, 10.344], [7.805, 0.012, 11.809], [1.922, 7.812, 13.207], [1.956, 1.956, 14.641], [7.826, 1.962, 16.012], [7.837, 3.904, 11.773], [1.951, 3.944, 13.224], [1.924, 5.882, 14.617], [7.827, 5.877, 15.974], [3.95, 7.818, 11.84], [5.913, 7.813, 13.214], [5.882, 1.936, 14.609], [3.929, 1.955, 16.004], [3.916, 3.938, 11.792], [5.885, 3.944, 13.214], [5.914, 5.9, 14.588], [3.928, 5.883, 15.953], [-0.013, -0.005, 17.322], [1.956, -0.001, 18.63], [1.956, 1.93, 19.983], [0.024, 1.938, 21.351], [0.004, -0.001, 22.735], [1.96, -0.0, 24.082], [1.959, 1.956, 25.429], [0.023, 1.936, 26.813], [7.829, 3.925, 17.335], [1.958, 3.919, 18.672], [1.96, 5.906, 19.984], [0.024, 5.898, 21.348], [0.119, 3.919, 22.63], [1.959, 3.918, 24.075], [1.96, 5.88, 25.43], [0.023, 5.899, 26.816], [3.931, 0.016, 17.339], [5.88, -0.001, 18.691], [5.881, 1.959, 20.034], [3.894, 1.937, 21.345], [3.913, 0.0, 22.733], [5.876, -0.001, 24.089], [5.876, 1.841, 25.536], [3.895, 1.938, 26.816], [3.926, 3.904, 17.341], [5.878, 3.92, 18.691], [5.876, 5.877, 20.036], [3.894, 5.898, 21.349], [3.799, 3.917, 22.628], [5.877, 3.918, 24.081], [5.876, 5.994, 25.537], [3.895, 5.897, 26.817], [0.032, 0.001, 28.175], [1.961, 0.001, 29.532], [1.957, 1.962, 30.85], [-0.009, 1.934, 32.174], [7.839, 3.916, 28.131], [1.954, 3.916, 29.49], [1.955, 5.873, 30.843], [-0.009, 5.9, 32.169], [3.886, 0.0, 28.173], [5.875, 0.001, 29.474], [5.877, 1.957, 30.821], [3.926, 1.962, 32.168], [3.914, 3.917, 28.139], [5.881, 3.916, 29.474], [5.88, 5.878, 30.813], [3.926, 5.874, 32.151]]}, "run_times": ["r²SCAN+rVV10 relaxation of a strained layer in VASP, 2 runs (32 atoms): 781 to 1,378 s each on 16 vCPUs (AMD EPYC, Intel Xeon).", "r²SCAN and HSE06 levels of a strained layer in VASP, 2 runs (32 atoms): 363 to 2,045 s each on 16 vCPUs (AMD EPYC, Intel Xeon).", "r²SCAN levels of a strained layer, without and with spin–orbit coupling, in VASP, 2 runs (32 atoms): 213 to 721 s each on 16 vCPUs (AMD EPYC).", "r²SCAN relaxation of the superlattice in VASP (96 atoms): 529 s on 60 vCPUs (AMD EPYC)."]}